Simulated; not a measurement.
{"series": "XPS lines: Si in place of the oxide's cation at the interface, for orthorhombic Hf₀.₅Zr₀.₅O₂ between electrodes, by the electrode", "what_changes": "the electrode. The atom with the hole differs too, as each member says", "about": "These values are gathered from the members' own records, and the series may have further members that aren't given here. A pair of members is compared in the methods that have both. The methods disagree on it if two put it in opposite orders, each by more than any stated margin, and it's otherwise too close to tell if one is within that margin. Signs are counted likewise. A percentage is null where the mean size is within the margin. Agreement between methods doesn't show that they're right.", "quantities": [{"quantity": "the added atom's Si 2p binding energy from the Fermi level, in eV", "methods_and_checks": ["XPS binding energies by ΔSCF in VASP 6.6.1, with plane waves to 420 eV and PAW potentials, in the meta-GGA r²SCAN, the meta-GGA LAK and the GGA PBEsol, each self-consistent. A binding energy is the total energy with one core electron taken from one atom, less the ground state's, with the atoms held. The valence electrons relax about the hole. The hole is spherical and has no spin, and the other core electrons are frozen, so there are no multiplets, spin–orbit splittings, satellites or widths. The structures were relaxed beforehand in our DFT code's r²SCAN. The runs have the one k-point (¼, ¼, 0), 0.2 eV of Gaussian smearing and no spin. The electron goes to the Fermi level, so the cell stays neutral. The hole's periodic images are removed by this study's own model of a Gaussian charge between grounded plates, with the oxide's calculated optical permittivity. The metal's electrons screen the hole, partly on its own atom, whose gain is counted in the bands within about 1 eV of the Fermi level. Holes are made only in the metal and within about 5.5 Å of it, since in so small a cell a further one and its images can pull the oxide's conduction band down to the Fermi level. The defect has the lowest form that a search found near its site, from starts that were built by rule or proposed by learned potentials. It's named as it was built, and its bonds show what it became. Only a few of the added and near atoms have a hole. Most near ones were picked for a bond to an added atom or for the largest change of their potential in our DFT code, so they aren't typical. The Fermi level sets its charge. Its own images are removed by that model too, with the static permittivity and a charge that is fitted to the far atoms' levels. Each binding energy is calculated as a difference from the same line in a gas, and put on an absolute scale by the measured Si 2p at 107.3 eV in SiH₄ (as given in Ozaki, arXiv:1607.05544, 2016). A shift uses no measured value. Against measurements, this study's HSE06 values (r²SCAN's at metals) were off on average by 0.32 eV (28.4%) in 55 shifts of atoms at interfaces or defects (with the right sign in 50 of the 51 of 0.3 eV or more), 0.33 eV (12.1%) in 16 shifts between layers (with the right sign in 16 of the 16 of 0.3 eV or more) and 0.42 eV (42% of a typical shift of 1 eV) in 38 lines counted from another element's or from a metal's Fermi level. Our marks are 25% with nine right signs in ten for each of the first two groups, and 0.5 eV for the third. By those, the first misses. Without GeO₂'s values, whose miss led us to change Ge's PAW file, the first group was 0.29 eV (26.6%) off, and the first misses. 49 more measured values have no calculated one. A measured peak's assignment to a bonding is itself often inferred, and some were measured on another shell, as Ga's and Ge's 3d. Of the shifts in the first two groups, Si's 36 were 0.20 eV (10.8%) off. As a test of the frozen core, HSE06's shifts between gas molecules were set against all-electron ΔSCF in PySCF: Si 2p was, on average over 5 shifts, 0.26 eV (12%) too large. Each value is one atom's, in one small model, and atoms of one bonding differ by a few tenths of an eV in a glass. The core is frozen but for the hole."], "members": [{"member": "TiN(111) with 5.6 more O per nm²: Si in place of Hf (built at Hf163), 2.0 Å into the orthorhombic Hf₀.₅Zr₀.₅O₂ from the electrode's outer plane at interface 1: Si375, added, with bonds to two O and two Ti", "note": "With the defect, Si375 lies 1.5 Å from the site of Hf163, on which it was put; 5 bonds beyond the defect's own atoms have formed or broken, so the changes include a rearrangement of the stack.", "r²SCAN": 100.13, "LAK": 100.18, "PBEsol": 100.25}, {"member": "TiN(111) with 5.6 more O per nm²: Si in place of Zr (built at Zr342), 3.2 Å into the orthorhombic Hf₀.₅Zr₀.₅O₂ from the electrode's outer plane at interface 2: Si375, added, with bonds to four O", "r²SCAN": 103.39, "LAK": 103.59, "PBEsol": 103.05}, {"member": "TiN(111): Si in place of Zr (built at Zr160), 2.1 Å into the orthorhombic Hf₀.₅Zr₀.₅O₂ from the electrode's outer plane at interface 1: Si357, added, with bonds to two Ti, one O and one Zr", "note": "With the defect, Si357 lies 1.9 Å from the site of Zr160, on which it was put; 5 bonds beyond the defect's own atoms have formed or broken, so the changes include a rearrangement of the stack.", "r²SCAN": 99.6, "LAK": 99.69, "PBEsol": 99.83}, {"member": "W(001) with 6.0 more O per nm²: Si in place of Zr (built at Zr93), 3.5 Å into the orthorhombic Hf₀.₅Zr₀.₅O₂ from the electrode's outer plane at interface 1: Si275, added, with bonds to four O", "note": "With the defect, Si275 lies 1.3 Å from the site of Zr93, on which it was put.", "r²SCAN": 103.36, "LAK": 103.54, "PBEsol": 103.07}], "agreement": {"margin": 0.1, "all methods": {"on_each_member's_sign": {"agree": 4, "disagree": 0}, "on_each_pair's_order": {"agree": 5, "disagree": 0, "too_close_to_tell": 1}}, "LAK against r²SCAN": {"on_each_member's_sign": {"agree": 4, "disagree": 0}, "on_each_pair's_order": {"agree": 5, "disagree": 0, "too_close_to_tell": 1}, "mean_difference": 0.13, "mean_absolute_difference_as_percent_of_the_mean_size": 0.1, "mean_absolute_difference_in_changes_between_members_as_percent_of_their_mean_size": 3.7}, "PBEsol against r²SCAN": {"on_each_member's_sign": {"agree": 4, "disagree": 0}, "on_each_pair's_order": {"agree": 5, "disagree": 0, "too_close_to_tell": 1}, "mean_difference": -0.07, "mean_absolute_difference_as_percent_of_the_mean_size": 0.2, "mean_absolute_difference_in_changes_between_members_as_percent_of_their_mean_size": 14.5}}}, {"quantity": "the change that the defect makes in an atom's Ti 2p binding energy, in eV", "methods_and_checks": ["XPS binding energies by ΔSCF in VASP 6.6.1, with plane waves to 420 eV and PAW potentials, in the meta-GGA r²SCAN, the meta-GGA LAK and the GGA PBEsol, each self-consistent. A binding energy is the total energy with one core electron taken from one atom, less the ground state's, with the atoms held. The valence electrons relax about the hole. The hole is spherical and has no spin, and the other core electrons are frozen, so there are no multiplets, spin–orbit splittings, satellites or widths. The structures were relaxed beforehand in our DFT code's r²SCAN. The runs have the one k-point (¼, ¼, 0), 0.2 eV of Gaussian smearing and no spin. The electron goes to the Fermi level, so the cell stays neutral. The hole's periodic images are removed by this study's own model of a Gaussian charge between grounded plates, with the oxide's calculated optical permittivity. The metal's electrons screen the hole, partly on its own atom, whose gain is counted in the bands within about 1 eV of the Fermi level. Holes are made only in the metal and within about 5.5 Å of it, since in so small a cell a further one and its images can pull the oxide's conduction band down to the Fermi level. The defect has the lowest form that a search found near its site, from starts that were built by rule or proposed by learned potentials. It's named as it was built, and its bonds show what it became. Only a few of the added and near atoms have a hole. Most near ones were picked for a bond to an added atom or for the largest change of their potential in our DFT code, so they aren't typical. The Fermi level sets its charge. Its own images are removed by that model too, with the static permittivity and a charge that is fitted to the far atoms' levels. Each binding energy is calculated as a difference from the same line in a gas, and put on an absolute scale by the measured Ti 2p₃/₂ at 465.4 eV in TiCl₄ (as given in Kahk, Faraday Discuss., 236, 364, 2022). A shift uses no measured value. Against measurements, this study's HSE06 values (r²SCAN's at metals) were off on average by 0.32 eV (28.4%) in 55 shifts of atoms at interfaces or defects (with the right sign in 50 of the 51 of 0.3 eV or more), 0.33 eV (12.1%) in 16 shifts between layers (with the right sign in 16 of the 16 of 0.3 eV or more) and 0.42 eV (42% of a typical shift of 1 eV) in 38 lines counted from another element's or from a metal's Fermi level. Our marks are 25% with nine right signs in ten for each of the first two groups, and 0.5 eV for the third. By those, the first misses. Without GeO₂'s values, whose miss led us to change Ge's PAW file, the first group was 0.29 eV (26.6%) off, and the first misses. 49 more measured values have no calculated one. A measured peak's assignment to a bonding is itself often inferred, and some were measured on another shell, as Ga's and Ge's 3d. As a test of the frozen core, HSE06's shifts between gas molecules were set against all-electron ΔSCF in PySCF: Ti 2p was, in one shift, 0.29 eV (7%) too large. Each value is one atom's, in one small model, and atoms of one bonding differ by a few tenths of an eV in a glass. The core is frozen but for the hole."], "members": [{"member": "TiN(111) with 5.6 more O per nm²: Si in place of Hf (built at Hf163), 2.0 Å into the orthorhombic Hf₀.₅Zr₀.₅O₂ from the electrode's outer plane at interface 1: Ti139, bonded to the added Si, with bonds to three N, one O and one Si", "note": "With the defect, Si375 lies 1.5 Å from the site of Hf163, on which it was put; 5 bonds beyond the defect's own atoms have formed or broken, so the changes include a rearrangement of the stack.", "r²SCAN": -0.49, "LAK": -0.47, "PBEsol": -0.52}, {"member": "TiN(111): Si in place of Zr (built at Zr160), 2.1 Å into the orthorhombic Hf₀.₅Zr₀.₅O₂ from the electrode's outer plane at interface 1: Ti131, bonded to the added Si, with bonds to three N, one O and one Si", "note": "With the defect, Si357 lies 1.9 Å from the site of Zr160, on which it was put; 5 bonds beyond the defect's own atoms have formed or broken, so the changes include a rearrangement of the stack.", "r²SCAN": -0.35, "LAK": -0.34, "PBEsol": -0.33}], "agreement": {"margin": 0.1, "all methods": {"on_each_member's_sign": {"agree": 2, "disagree": 0}, "on_each_pair's_order": {"agree": 1, "disagree": 0}}, "LAK against r²SCAN": {"on_each_member's_sign": {"agree": 2, "disagree": 0}, "on_each_pair's_order": {"agree": 1, "disagree": 0}, "mean_difference": 0.015, "mean_absolute_difference_as_percent_of_the_mean_size": 3.6, "mean_absolute_difference_in_changes_between_members_as_percent_of_their_mean_size": 7.1}, "PBEsol against r²SCAN": {"on_each_member's_sign": {"agree": 2, "disagree": 0}, "on_each_pair's_order": {"agree": 1, "disagree": 0}, "mean_difference": -0.005, "mean_absolute_difference_as_percent_of_the_mean_size": 6.0, "mean_absolute_difference_in_changes_between_members_as_percent_of_their_mean_size": 35.7}}}, {"quantity": "the change that the defect makes in an atom's O 1s binding energy, in eV", "methods_and_checks": ["XPS binding energies by ΔSCF in VASP 6.6.1, with plane waves to 420 eV and PAW potentials, in the meta-GGA r²SCAN, the meta-GGA LAK and the GGA PBEsol, each self-consistent. A binding energy is the total energy with one core electron taken from one atom, less the ground state's, with the atoms held. The valence electrons relax about the hole. The hole is spherical and has no spin, and the other core electrons are frozen, so there are no multiplets, spin–orbit splittings, satellites or widths. The structures were relaxed beforehand in our DFT code's r²SCAN. The runs have the one k-point (¼, ¼, 0), 0.2 eV of Gaussian smearing and no spin. The electron goes to the Fermi level, so the cell stays neutral. The hole's periodic images are removed by this study's own model of a Gaussian charge between grounded plates, with the oxide's calculated optical permittivity. The metal's electrons screen the hole, partly on its own atom, whose gain is counted in the bands within about 1 eV of the Fermi level. Holes are made only in the metal and within about 5.5 Å of it, since in so small a cell a further one and its images can pull the oxide's conduction band down to the Fermi level. The defect has the lowest form that a search found near its site, from starts that were built by rule or proposed by learned potentials. It's named as it was built, and its bonds show what it became. Only a few of the added and near atoms have a hole. Most near ones were picked for a bond to an added atom or for the largest change of their potential in our DFT code, so they aren't typical. The Fermi level sets its charge. Its own images are removed by that model too, with the static permittivity and a charge that is fitted to the far atoms' levels. Each binding energy is calculated as a difference from the same line in a gas, and put on an absolute scale by the measured O 1s at 539.9 eV in H₂O (as given in Huang, J. Chem. Theory Comput., 20, 7990, 2024). A shift uses no measured value. Against measurements, this study's HSE06 values (r²SCAN's at metals) were off on average by 0.32 eV (28.4%) in 55 shifts of atoms at interfaces or defects (with the right sign in 50 of the 51 of 0.3 eV or more), 0.33 eV (12.1%) in 16 shifts between layers (with the right sign in 16 of the 16 of 0.3 eV or more) and 0.42 eV (42% of a typical shift of 1 eV) in 38 lines counted from another element's or from a metal's Fermi level. Our marks are 25% with nine right signs in ten for each of the first two groups, and 0.5 eV for the third. By those, the first misses. Without GeO₂'s values, whose miss led us to change Ge's PAW file, the first group was 0.29 eV (26.6%) off, and the first misses. 49 more measured values have no calculated one. A measured peak's assignment to a bonding is itself often inferred, and some were measured on another shell, as Ga's and Ge's 3d. Of the shifts in the first two groups, O's 12 were 0.50 eV (32.1%) off. As a test of the frozen core, HSE06's shifts between gas molecules were set against all-electron ΔSCF in PySCF: O 1s was, on average over 15 shifts, 0.02 eV (1%) off. Each value is one atom's, in one small model, and atoms of one bonding differ by a few tenths of an eV in a glass. The core is frozen but for the hole."], "members": [{"member": "TiN(111) with 5.6 more O per nm²: Si in place of Zr (built at Zr342), 3.2 Å into the orthorhombic Hf₀.₅Zr₀.₅O₂ from the electrode's outer plane at interface 2: O319, 3.1 Å from the defect's centre, with bonds to two Hf and one Zr", "r²SCAN": -0.55, "LAK": -0.52, "PBEsol": -0.52}, {"member": "TiN(111) with 5.6 more O per nm²: Si in place of Zr (built at Zr342), 3.2 Å into the orthorhombic Hf₀.₅Zr₀.₅O₂ from the electrode's outer plane at interface 2: O329, bonded to the added Si, with bonds to one Hf, one Si and one Zr", "r²SCAN": 1.13, "LAK": 1.19, "PBEsol": 1.06}, {"member": "W(001) with 6.0 more O per nm²: Si in place of Zr (built at Zr93), 3.5 Å into the orthorhombic Hf₀.₅Zr₀.₅O₂ from the electrode's outer plane at interface 1: O112, bonded to the added Si, with bonds to two Hf, one Si and one Zr", "note": "With the defect, Si275 lies 1.3 Å from the site of Zr93, on which it was put.", "r²SCAN": 1.76, "LAK": 1.82, "PBEsol": 1.64}, {"member": "W(001) with 6.0 more O per nm²: Si in place of Zr (built at Zr93), 3.5 Å into the orthorhombic Hf₀.₅Zr₀.₅O₂ from the electrode's outer plane at interface 1: O113, bonded to the added Si, with bonds to two Hf, one Si and one Zr", "note": "With the defect, Si275 lies 1.3 Å from the site of Zr93, on which it was put.", "r²SCAN": 1.52, "LAK": 1.61, "PBEsol": 1.39}], "agreement": {"margin": 0.1, "all methods": {"on_each_member's_sign": {"agree": 4, "disagree": 0}, "on_each_pair's_order": {"agree": 6, "disagree": 0}}, "LAK against r²SCAN": {"on_each_member's_sign": {"agree": 4, "disagree": 0}, "on_each_pair's_order": {"agree": 6, "disagree": 0}, "mean_difference": 0.06, "mean_absolute_difference_as_percent_of_the_mean_size": 4.8, "mean_absolute_difference_in_changes_between_members_as_percent_of_their_mean_size": 2.5}, "PBEsol against r²SCAN": {"on_each_member's_sign": {"agree": 4, "disagree": 0}, "on_each_pair's_order": {"agree": 6, "disagree": 0}, "mean_difference": -0.0725, "mean_absolute_difference_as_percent_of_the_mean_size": 7.1, "mean_absolute_difference_in_changes_between_members_as_percent_of_their_mean_size": 7.2}}}]}